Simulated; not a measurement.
{"formula": "FeAlO(PO4)", "space_group": "P2_1/c", "property": "orbital make-up of the electronic states", "method": {"name": "r²SCAN+U (U = 2.5 eV on Fe), with Löwdin's projections of the states", "program": "our DFT code", "known_error": "In our tests on eleven compounds of Cr to Ni, VASP's U, which acts on other orbitals than our DFT code's, gave the d states 1 to 9 points more of the valence edge, in one made the lowest empty state another band's, and moved the d states' centre up by up to 0.4 eV and the anion's p down by up to 0.6 in the five where those were compared, while another choice of orbitals often changes a share by 10 to 60% of itself."}, "notes": ["Our DFT code projects the states on free atoms' orbitals, made orthogonal by Löwdin's method, and our own script averages over energy, so counts and shares are approximate.", "A shell's centre is the mean energy of the middle 80% of its filled states, over all its element's atoms, and its marks are the means around their 10% and 90% points. Its count includes its share of the bonds, so a formally empty shell has one too.", "What a shell has below the lowest energy that is counted, as in the 2s bands of N, O and F, is left out, so its count can be short.", "Energies are from the valence-band top, and states are counted down to −12 eV. A shell may have gaps between its marks, so its centre is a mean and needn't be a level. Weight in a distant band can pull a mark far out, and the centre too.", "The U lowers the filled states of the shell that it acts on and raises the empty ones, so these figures depend on its size.", "The shares of the highest filled and the lowest empty state are means over any states that are degenerate with them. Those within 0.3 eV can differ, since a flatter band nearby can outweigh that state.", "The rest of the states lies in shells that aren't named, such as most elements' outer s, or in no orbital, as between the atoms. At the lowest empty state it is so large that the named shells are a poor description. Most metals' empty p shells aren't projected on, so their neighbours' counts and shares take in part of that weight.", "The remaining notes are on the crystal's structure and ground state.", "In our tests on oxides, the gap in r²SCAN with a U missed measured ones by 0.5 eV on average, and was about as often too wide as too narrow.", "r²SCAN+U can choose the wrong magnetic order, or give one to a crystal that really has none."], "caution": "The crystal's structure or ground state is in some doubt; see the notes after the results.", "structure": {"cell": {"a": 7.137, "b": 10.545, "c": 5.499, "beta": 98.01}, "sites": [["Fe", "4e", 0.0179, 0.1445, 0.1064], ["Al", "4e", 0.3578, 0.174, 0.5533], ["P", "4e", 0.2218, 0.5975, 0.9317], ["O", "4e", 0.0878, 0.6801, 0.0596], ["O", "4e", 0.1205, 0.5492, 0.683], ["O", "4e", 0.2689, 0.2221, 0.2554], ["O", "4e", 0.2837, 0.0173, 0.5961], ["O", "4e", 0.3954, 0.6757, 0.8899]], "relaxed_in": "r²SCAN+U (U = 2.5 eV on Fe)", "starting_structure": "a calculated one from the Materials Project"}, "values": {"filled_shells": {"Fe 3d": {"electrons_per_atom": 6.2, "centre_eV": -3.26, "lower_mark_eV": -6.1, "upper_mark_eV": -0.3}, "Al 3p": {"electrons_per_atom": 0.7, "centre_eV": -5.79, "lower_mark_eV": -8.9, "upper_mark_eV": -3.2}, "P 3p": {"electrons_per_atom": 1.0, "centre_eV": -7.12, "lower_mark_eV": -8.4, "upper_mark_eV": -4.3}, "O 2p": {"electrons_per_atom": 5.2, "centre_eV": -4.65, "lower_mark_eV": -8.1, "upper_mark_eV": -2.3}}, "shares_within_0.3_eV_of_the_valence_band_top_percent": {"Fe 3d": 91, "O 2p": 7, "the rest": 1}, "shares_within_0.3_eV_of_the_conduction_band_bottom_percent": {"Fe 3d": 85, "O 2p": 3, "Al 3p": 1, "P 3p": 1, "the rest": 10}, "shares_of_the_highest_filled_state_percent": {"Fe 3d": 87, "O 2p": 12, "the rest": 1}, "shares_of_the_lowest_empty_state_percent": {"Fe 3d": 34, "O 2p": 2, "the rest": 63}}, "ground_state": {"method": "r²SCAN+U", "program": "our DFT code", "energy_above_hull_meV_per_atom": 0, "magnetic_order": "antiferromagnetic", "kind_of_order_is_decided_in_this_method": false}, "notes_on_the_results": {"notes": ["The remaining notes are on the crystal's structure and ground state.", "The magnetic order is undecided, since the lowest states are too close to rank with confidence.", "The gap depends on the order: in r²SCAN+U and on the same k-points, another state, with a net moment of 4.0 μB per formula unit, has a gap that is 0.15 eV narrower.", "The electrons with a U may settle in several states, and this is the lowest that a search found in this cell."]}, "run_times": {"this_property": ["Our DFT code, r²SCAN+U single point with density of states (32 atoms, 60 k-points, 480-point k-mesh for the density of states, spin-polarised): 3.2 min on 16 vCPUs (AMD EPYC)."]}}